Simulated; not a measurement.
{"formula": "PbCdO3", "space_group": "R-3", "property": "refractive index and optical absorption", "method": {"name": "r²SCAN by independent particles, moved to HSE06's gap, without excitons, local fields, phonons or spin–orbit coupling", "program": "dft", "known_error": "In our tests on 54 crystals with direct gaps over 1.2 eV, it missed the refractive index measured below the gap by 3% on average, while Abbe numbers were about a quarter too high, and absorption near the edge was often only half the measured."}, "notes": ["The onsets share the error of HSE06's gap. In our tests on 31 oxides and halides of Zn, Cd, Ga, In, Ge, Sn or Sb, HSE06's gap was nearly always narrower than the measured one, by 0.55 eV on average.", "The remaining notes are on the crystal's structure and ground state.", "The gap of an oxide of Zn, Cd, In or tetravalent Sn in r²SCAN is often half the real one."], "caution": "Some of these results are doubtful; see the notes after them.", "structure": {"cell": {"a": 5.679, "c": 15.037}, "sites": [["Pb", "6c", 0, 0, 0.1474], ["Cd", "6c", 0, 0, 0.364], ["O", "18f", 0.0171, 0.3034, 0.7531]], "relaxed_in": "r²SCAN", "starting_structure": "a calculated one from the Open Quantum Materials Database"}, "values": {"refractive_index_at_long_wavelengths": 2.34, "electronic_permittivity": 5.46, "refractive_index_at_589_nm": 2.64, "refractive_index_at_589_nm_by_polarisation": {"across c": 2.69, "along c": 2.54}, "birefringence_at_long_wavelengths": 0.074, "birefringence_at_589_nm": 0.155, "abbe_number": null, "onset_of_direct_absorption_at_1_per_μm_eV": 1.73, "onset_above_band_gap_eV": 0.6, "onset_of_direct_absorption_at_10_per_μm_eV": 2.46, "direct_absorption_at_589_nm_per_μm": 6.1, "efficiency_of_an_ideal_solar_cell_0.5_μm_thick_by_direct_absorption_percent": 20.7}, "ground_state": {"method": "r²SCAN", "program": "dft", "energy_above_hull_meV_per_atom": 0, "magnetic_order": "none"}, "notes_on_the_results": {"notes": ["Every transition is moved up by 0.83 eV, which makes the least direct gap 1.14 eV, as in HSE06. That is also its band gap.", "The transition across r²SCAN's least direct gap, at Γ, is forbidden or nearly so: its Kane energy 2|p|²/m is under 0.01 eV. The first transition at that point whose mean Kane energy is 1 eV or more lies 0.67 eV higher.", "Direct absorption that is under 1 per μm, but can still matter in a thick piece, begins at the least direct gap of 1.14 eV.", "The polarisations' onsets lie close together: their spread, from where one reaches 1 per μm to where all do, is 0.01 eV.", "Up to 8 eV, the mean ε₂, smoothed by 0.1 eV, has peaks of 4.0 at 4.8 eV, 4.3 at 6.8 eV and 4.4 at 7.6 eV.", "Light of 589 nm lies above the direct gap, so the index there is the real part of a complex one, which we haven't tested and which can change fast with the wavelength. The mean index doesn't rise from 656 nm to 486, where it is 2.62 and 2.52, so it has no Abbe number.", "Sunlight (AM1.5G) offers 43.1 mA/cm² above the band gap of 1.14 eV, of which a film 500 nm thick on a mirror, with no reflection at its front, absorbs 27.0. With only the radiative loss of a perfect absorber with that gap, a film's efficiency would be 20.7%. That is as uncertain as the absorption near the edge.", "The shift exceeds the gap that it corrects, so the strength of the absorption near the edge is uncertain. If p, d or f levels of Pb form a band edge, spin–orbit coupling mixes them, which can brighten a weak or forbidden transition, though not one that parity forbids."]}, "run_times": {"this_property": ["HSE06 single point with band energies (10 atoms, 5×5×5 k-mesh, bands at 5 k-points): 26 s on 16 vCPUs (Intel Xeon).", "r²SCAN single point with independent-particle optics (10 atoms, 6×6×6 k-mesh, 83 bands, k·p interpolation between the k-points): 50 s on 4 vCPUs (Intel Xeon).", "r²SCAN single point with independent-particle optics (10 atoms, 6×6×6 k-mesh, 1 k-point for the optics, 13 empty bands): 17 s on 4 vCPUs (Intel Xeon).", "Together these used 11 vCPU-minutes."]}}